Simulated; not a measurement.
{"material": "amorphous SiO₂/largely crystalline HfO₂ with an oxide layer of 50% Ba and 50% Bi", "family": "dipole layers between amorphous silica and largely crystalline hafnia", "design": {"dopant": "Ba", "codopant": "Bi", "share": 50}, "added_cations_1e14_per_cm2": {"Ba": 3.63, "Bi": 3.63}, "method": "Learned potentials made this structure. NEP89 quenched the two films, and PET-MAD relaxed them, and then, with every mass set to 25 u, melted the middle of the stack at 5000 K, held it at 3200 K for 4.5 ps, cooled it to 1400 K in 9 ps and then to 100 K, and relaxed it. r²SCAN at 500 eV (PAW, Γ point, dipole correction) then relaxed it for up to 12 steps, towards 0.12 eV/Å. Atoms tagged 0 stayed where the potentials put them, and those tagged 2 moved as one body. The undoped stacks' and crystalline oxides' values were calculated beforehand in the DFT code, with the same PAW files. A threshold shift is the vacuum step of a blank, which is the same stack with a layer of HfO₂, less this stack's.", "check_against_measurements": "This method missed its check: for six elements, differences between mean shifts were 0.32 V off, where 0.25 was allowed and predicting no change gives 0.44. That supports a large change's direction, and not its size. The other quantities are unchecked. No measured shift was compared for Ba. No measured shift was compared for Bi.", "limits": "There is no silicon channel, gate metal or fixed charge, and the layer was put at the interface by hand. The potentials have no explicit long-range electrostatics. PET-MAD's energies favour large dipoles more than r²SCAN's do, so it probably exaggerates differences between layers. The slab's free faces can set its gap. The melt's height is fixed by an assumed volume for each oxide, which the added thickness mostly repeats.", "note": "This is one small glass. Its step scatters from glass to glass by 0.6 to 1.2 V, depending on the layer, so only the mean of many is a prediction. A state's shares are as the DFT code divides it among the atoms, and another division would give other shares.", "zero_of_the_shifts": "The blank only adds HfO₂ to HfO₂, which should shift nothing, yet its vacuum step lies 0.26 ± 0.05 V from that of the stack with no layer, for an unknown cause. So the zero of these shifts is unsure by about that much, and those from the blank were mostly more negative than the measured ones.", "threshold_shift_of_all_cells_V": {"mean": -1.156, "standard_error": 0.077, "cells": 127, "mean_from_the_stack_with_no_layer": -0.893}, "r2SCAN": {"vacuum_step_hafnia_less_silica_eV": -0.041, "slab_gap_eV": 3.374, "highest_filled_state_shares": {"O": 0.95, "Si": 0.0, "Hf": 0.05, "Bi": 0.0, "Ba": 0.0}, "lowest_empty_state_shares": {"O": 0.44, "Si": 0.0, "Hf": 0.07, "Bi": 0.41, "Ba": 0.08}, "threshold_shift_V": -1.452, "largest_force_left_eV_per_angstrom": 0.099, "dopants": {"Ba": {"effective_coordination_number": 5.69, "oxygen_bond_angstrom": 2.781, "share_of_its_oxygens_on_Si": 0.22, "share_of_its_oxygens_on_Hf": 0.74}, "Bi": {"effective_coordination_number": 3.52, "oxygen_bond_angstrom": 2.168, "share_of_its_oxygens_on_Si": 0.13, "share_of_its_oxygens_on_Hf": 0.73}}, "Si_O_Si_bridges": 45, "oxygens_on_one_Si": 6, "O_O_bonds": 0}, "HSE06_on_that_structure": {"vacuum_step_hafnia_less_silica_eV": -0.111, "slab_gap_eV": 4.378}, "structure_from_the_learned_potentials": {"cell_angstrom": [10.5, 10.5, 30.0], "elements": "O Si Si O O Si Si O O Si O O Si O O O O O Si O O O O O O O O O Si O O Si O O O Si Si O O O Si O O O Si O O Si O O Si Si Si O Si O O O O Si O O Si Si Si O Si Si O O O O Hf Hf O Hf Hf O O O Hf Hf O O O O O O O O O O Hf O O O Hf Hf Hf O O O O O O Hf O Hf O O O O O O O O O Hf Hf Hf O O O Hf O O O Hf O O Hf Hf Hf O O Hf O O Hf O O Hf O Hf O O O O Bi Ba Bi Ba Ba O Ba O O O O Bi Bi O", "tags": "100010111110100100110000101010101110111100001000010111000110101000100110121112112212122212122221121221112221121211222221211111121211212222111122111111111111111111", "positions_angstrom": [[10.474, 0.396, 9.806], [2.773, 7.508, 6.222], [5.548, 6.995, 7.026], [3.584, 1.217, 7.967], [2.37, 1.463, 10.283], [3.217, 6.475, 8.733], [10.207, 4.716, 10.68], [0.658, 1.047, 12.186], [4.343, 10.215, 10.197], [4.763, 9.317, 11.559], [8.167, 2.367, 9.635], [2.497, 7.604, 7.822], [9.476, 0.031, 15.84], [8.548, 8.969, 6.064], [0.393, 4.509, 6.801], [0.107, 8.812, 12.643], [6.854, 7.806, 7.538], [10.115, 5.268, 9.164], [3.807, 1.131, 9.576], [3.905, 9.802, 12.816], [9.142, 8.653, 8.635], [6.147, 5.694, 6.265], [2.276, 0.732, 5.835], [8.913, 0.657, 7.602], [0.591, 3.246, 10.638], [10.33, 0.14, 5.457], [9.926, 0.42, 14.309], [8.212, 4.478, 7.508], [10.136, 10.403, 12.819], [4.796, 1.503, 5.685], [8.923, 4.174, 11.469], [2.027, 4.667, 6.755], [2.729, 6.766, 10.24], [8.731, 0.07, 12.045], [4.746, 2.393, 10.042], [0.05, 9.358, 9.055], [5.281, 3.905, 9.71], [10.352, 1.061, 16.781], [6.36, 9.533, 11.832], [0.011, 6.157, 11.527], [6.69, 4.342, 6.965], [7.545, 0.778, 5.341], [4.416, 7.71, 6.07], [2.776, 3.269, 6.345], [7.79, 9.639, 11.115], [5.593, 3.934, 8.108], [2.401, 5.958, 5.787], [9.656, 5.201, 7.616], [9.346, 6.672, 7.006], [7.099, 2.396, 12.207], [8.824, 0.057, 6.069], [0.796, 1.545, 10.628], [10.19, 7.793, 11.392], [0.611, 8.35, 10.161], [1.202, 10.078, 6.162], [2.55, 5.073, 8.243], [4.798, 6.534, 8.387], [8.601, 8.174, 11.129], [4.293, 4.928, 10.491], [6.364, 1.635, 6.098], [6.662, 4.279, 10.425], [6.475, 1.238, 7.68], [7.708, 3.198, 11.003], [3.366, 1.736, 6.452], [7.773, 1.135, 8.664], [0.888, 9.844, 7.753], [3.832, 6.309, 11.35], [8.456, 7.984, 7.33], [6.737, 3.186, 5.853], [3.462, 5.774, 12.794], [7.511, 10.383, 9.698], [1.851, 8.677, 5.569], [6.231, 10.087, 17.073], [4.608, 2.153, 24.233], [9.81, 10.042, 21.132], [8.267, 2.934, 20.556], [8.163, 6.273, 20.628], [2.856, 1.005, 24.657], [4.78, 2.94, 14.236], [6.29, 2.479, 20.486], [2.854, 10.07, 23.13], [6.36, 10.069, 23.128], [6.743, 7.71, 20.326], [4.607, 3.406, 22.651], [8.647, 3.155, 18.558], [6.359, 8.696, 24.598], [9.857, 8.695, 24.609], [8.118, 8.658, 22.647], [6.219, 10.035, 20.995], [2.855, 6.257, 24.658], [7.392, 3.508, 15.383], [4.607, 0.681, 22.842], [9.855, 4.815, 23.134], [8.107, 5.934, 22.838], [6.358, 1.004, 24.656], [4.618, 6.754, 19.348], [8.223, 9.316, 20.035], [4.607, 7.404, 24.23], [1.644, 2.543, 20.592], [1.099, 8.658, 22.647], [8.109, 3.408, 22.65], [7.468, 8.81, 18.152], [9.572, 7.63, 20.322], [10.144, 9.618, 18.653], [1.106, 0.685, 22.841], [2.854, 4.817, 23.136], [4.606, 5.931, 22.844], [1.011, 9.218, 20.384], [9.474, 4.732, 20.949], [6.358, 3.446, 24.604], [2.987, 9.527, 21.012], [8.109, 0.684, 22.838], [1.368, 0.628, 19.677], [9.68, 5.102, 16.526], [1.106, 3.406, 22.654], [2.853, 8.697, 24.598], [6.357, 6.256, 24.657], [8.109, 2.151, 24.232], [6.357, 4.818, 23.133], [7.977, 4.354, 17.109], [4.608, 8.656, 22.647], [10.086, 2.166, 20.725], [2.695, 4.452, 20.969], [6.231, 7.093, 18.13], [7.943, 5.886, 18.681], [5.603, 1.344, 17.882], [3.596, 2.045, 20.038], [8.108, 7.404, 24.229], [5.026, 0.084, 15.465], [9.853, 3.443, 24.608], [1.003, 8.69, 17.181], [4.698, 8.443, 20.486], [1.104, 7.404, 24.231], [1.674, 7.994, 18.977], [9.854, 6.252, 24.659], [9.857, 10.066, 23.132], [9.857, 1.0, 24.659], [1.104, 5.932, 22.843], [5.247, 0.964, 19.774], [8.159, 0.802, 19.495], [6.568, 4.939, 21.06], [10.056, 1.199, 18.803], [2.857, 3.446, 24.609], [1.106, 2.151, 24.236], [4.922, 9.542, 18.848], [4.762, 7.66, 11.394], [5.53, 8.146, 16.499], [7.884, 0.248, 16.074], [6.557, 1.846, 14.265], [5.461, 5.319, 14.606], [3.886, 8.952, 14.956], [2.641, 1.947, 16.793], [0.649, 5.583, 18.89], [1.86, 3.988, 15.192], [2.812, 3.171, 12.836], [1.396, 6.871, 16.472], [1.15, 3.031, 18.771], [9.925, 8.991, 15.996], [2.389, 9.789, 16.275], [4.701, 4.206, 20.125], [0.57, 5.582, 15.029], [6.204, 5.423, 16.987]]}, "structure_after_r2SCAN": {"cell_angstrom": [10.5, 10.5, 30.0], "elements": "O Si Si O O Si Si O O Si O O Si O O O O O Si O O O O O O O O O Si O O Si O O O Si Si O O O Si O O O Si O O Si O O Si Si Si O Si O O O O Si O O Si Si Si O Si Si O O O O Hf Hf O Hf Hf O O O Hf Hf O O O O O O O O O O Hf O O O Hf Hf Hf O O O O O O Hf O Hf O O O O O O O O O Hf Hf Hf O O O Hf O O O Hf O O Hf Hf Hf O O Hf O O Hf O O Hf O Hf O O O O Bi Ba Bi Ba Ba O Ba O O O O Bi Bi O", "tags": "100010111110100100110000101010101110111100001000010111000110101000100110121112112212122212122221121221112221121211222221211111121211212222111122111111111111111111", "positions_angstrom": [[10.518, 0.385, 9.801], [2.773, 7.508, 6.222], [5.548, 6.995, 7.026], [3.584, 1.217, 7.967], [2.447, 1.434, 10.277], [3.217, 6.475, 8.733], [10.256, 4.673, 10.665], [0.764, 1.016, 12.146], [4.408, 10.184, 10.175], [4.843, 9.259, 11.515], [8.183, 2.365, 9.614], [2.497, 7.604, 7.822], [9.968, -0.3, 15.773], [8.548, 8.969, 6.064], [0.393, 4.509, 6.801], [0.236, 8.756, 12.544], [6.854, 7.806, 7.538], [10.115, 5.268, 9.164], [3.864, 1.099, 9.56], [4.022, 9.756, 12.808], [9.142, 8.653, 8.635], [6.147, 5.694, 6.265], [2.276, 0.732, 5.835], [8.913, 0.657, 7.602], [0.636, 3.215, 10.564], [10.33, 0.14, 5.457], [10.158, 0.276, 14.256], [8.212, 4.478, 7.508], [10.279, 10.331, 12.751], [4.796, 1.503, 5.685], [8.985, 4.109, 11.462], [2.027, 4.667, 6.755], [2.777, 6.712, 10.265], [8.832, 0.023, 12.035], [4.829, 2.341, 10.03], [0.05, 9.358, 9.055], [5.332, 3.875, 9.71], [10.943, 0.667, 16.661], [6.436, 9.471, 11.808], [0.062, 6.114, 11.494], [6.69, 4.342, 6.965], [7.545, 0.778, 5.341], [4.416, 7.71, 6.07], [2.776, 3.269, 6.345], [7.868, 9.609, 11.104], [5.593, 3.934, 8.108], [2.401, 5.958, 5.787], [9.656, 5.201, 7.616], [9.346, 6.672, 7.006], [7.079, 2.365, 12.185], [8.824, 0.057, 6.069], [0.867, 1.541, 10.606], [10.262, 7.738, 11.337], [0.65, 8.289, 10.075], [1.202, 10.078, 6.162], [2.55, 5.073, 8.243], [4.798, 6.534, 8.387], [8.671, 8.143, 11.101], [4.323, 4.866, 10.468], [6.364, 1.635, 6.098], [6.712, 4.262, 10.413], [6.475, 1.238, 7.68], [7.742, 3.17, 11.01], [3.366, 1.736, 6.452], [7.773, 1.135, 8.664], [0.888, 9.844, 7.753], [3.902, 6.232, 11.365], [8.456, 7.984, 7.33], [6.737, 3.186, 5.853], [3.607, 5.658, 12.807], [7.547, 10.384, 9.704], [1.851, 8.677, 5.569], [6.785, 9.484, 16.971], [5.383, 1.584, 24.078], [10.577, 9.506, 20.971], [8.917, 2.371, 20.424], [8.972, 5.743, 20.476], [3.632, 0.436, 24.503], [5.158, 2.421, 14.524], [6.941, 1.841, 20.335], [3.63, 9.502, 22.975], [7.135, 9.5, 22.974], [7.486, 7.133, 20.196], [5.382, 2.837, 22.497], [9.286, 2.678, 18.434], [7.135, 8.127, 24.444], [10.633, 8.126, 24.455], [8.894, 8.089, 22.492], [6.971, 9.457, 20.848], [3.63, 5.688, 24.504], [7.89, 3.152, 15.321], [5.383, 0.112, 22.688], [10.63, 4.246, 22.98], [8.882, 5.365, 22.684], [7.134, 0.435, 24.502], [5.315, 6.14, 19.333], [8.96, 8.812, 19.872], [5.382, 6.835, 24.075], [2.337, 2.059, 20.464], [1.874, 8.089, 22.492], [8.885, 2.839, 22.495], [8.151, 8.315, 18.022], [10.339, 7.12, 20.14], [10.812, 9.157, 18.478], [1.882, 0.116, 22.686], [3.629, 4.248, 22.982], [5.381, 5.362, 22.689], [1.766, 8.72, 20.189], [10.262, 4.222, 20.788], [7.134, 2.877, 24.45], [3.764, 9.012, 20.84], [8.885, 0.116, 22.683], [2.084, 0.129, 19.513], [10.374, 4.566, 16.362], [1.881, 2.838, 22.499], [3.628, 8.128, 24.443], [7.132, 5.687, 24.502], [8.885, 1.582, 24.077], [7.132, 4.249, 22.979], [8.638, 3.9, 17.023], [5.384, 8.087, 22.492], [10.792, 1.68, 20.584], [3.461, 3.931, 20.821], [6.92, 6.57, 18.085], [8.737, 5.463, 18.489], [6.057, 0.713, 17.805], [4.264, 1.512, 19.961], [8.884, 6.835, 24.075], [5.676, -0.466, 15.31], [10.628, 2.875, 24.453], [1.568, 8.311, 16.953], [5.448, 7.828, 20.412], [1.879, 6.836, 24.076], [2.352, 7.562, 18.693], [10.629, 5.683, 24.504], [10.633, 9.497, 22.977], [10.632, 0.432, 24.504], [1.88, 5.363, 22.688], [5.832, 0.338, 19.725], [8.901, 0.318, 19.422], [7.405, 4.284, 20.855], [10.768, 0.741, 18.685], [3.632, 2.877, 24.454], [1.882, 1.582, 24.081], [5.64, 8.874, 18.739], [4.803, 7.617, 11.36], [6.152, 7.512, 16.417], [8.396, -0.131, 16.11], [7.038, 1.542, 14.278], [5.344, 4.946, 15.109], [4.379, 8.599, 14.706], [3.516, 1.461, 16.76], [1.375, 5.104, 18.668], [2.717, 3.765, 15.164], [3.409, 2.744, 12.834], [1.984, 6.528, 16.166], [1.856, 2.553, 18.635], [10.484, 8.674, 15.776], [2.965, 9.412, 16.033], [5.454, 3.627, 19.96], [1.193, 5.127, 14.842], [6.739, 4.782, 17.163]]}, "run_times": ["melt and quench of 2 cells with the learned potential PET-MAD, 64 runs (162 atoms): 2,281 to 5,493 s each on 4 vCPUs (AMD EPYC, Intel Xeon).", "r²SCAN relaxation, 128 runs (162 atoms): 98 to 1,058 s each on 16 vCPUs (AMD EPYC, Intel Xeon).", "HSE06 single point, 4 runs (162 atoms): 398 to 1,083 s each on 16 vCPUs (AMD EPYC, Intel Xeon)."]}